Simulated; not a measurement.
{"formula": "LiTaO3", "space_group": "R3c", "property": "relaxed structure and ground state", "method": {"name": "revPBE+D3", "program": "dft", "in_general": "The crystal is relaxed with density functional theory in a plane-wave PAW code, using revPBE+D3, with spin. That is revPBE, a GGA functional, with the D3(BJ) correction for dispersion forces. DFT starts from a learned potential's guess (PET-MAD or PET-OMat) where that lies near the starting structure, and from the starting structure too where the guess goes far. A few collinear magnetic orders are tried wherever a moment survives, and the relaxation keeps the starting symmetry unless such an order lowers it. All this is at 0 K, for perfectly ordered crystals, without zero-point energy, spin–orbit coupling or a Hubbard U."}, "values": {"volume_Å3_per_atom": 10.52, "density_g_per_cm3": 7.45, "formation_energy_eV_per_atom": -2.668, "band_gap_eV": 3.93, "least_direct_gap_eV": 3.95, "magnetic_order": "none"}, "structure": {"cell": {"a": 5.136, "c": 13.819}, "sites": [["Li", "6a", 0, 0, 0], ["Ta", "6a", 0, 0, 0.2176], ["O", "18b", 0.0432, 0.3438, 0.2865]], "relaxed_in": "revPBE+D3", "starting_structure": "a measured one from the Crystallography Open Database", "before_relaxation": {"space_group": "R3c", "cell": {"a": 5.154, "c": 13.783}, "sites": [["Li", "6a", 0, 0, 0], ["Ta", "6a", 0, 0, 0.2201], ["O", "18b", 0.0495, 0.3434, 0.289]]}}, "measured": ["Measured at 293 K: a = 5.154 Å and c = 13.783 Å (Hsu et al., Acta Crystallographica B, 1997; COD 2101846). The relaxed volume is 0.4% smaller. In the measured cell, the relaxed fractional coordinates put every atom within 0.04 Å of its measured place."], "notes_on_the_results": {"notes": ["Relaxed LiTaO₃: space group R3c, 10 atoms in the primitive cell, 10.52 Å³ per atom, 7.45 g/cm³", "Neighbours: Li has 6 O (3 at 2.01 and 3 at 2.29 Å) [LiO₆ octahedron, uneven bonds, angles 73 to 110°]. Ta has 6 O (3 at 1.92 and 3 at 2.08 Å) [TaO₆ octahedron, angles 82 to 98°]. O has 2 Ta at 1.92 and 2.08 Å and 2 Li at 2.01 and 2.29 Å. The shortest Li–Ta distance is 3.01 Å, Li–Li 3.75 Å and Ta–Ta 3.75 Å.", "Formation energy: −2.668 eV per atom, from bcc Li (space group Im-3m), bcc Ta (space group Im-3m) and O₂ molecules.", "Magnetism: no moments survive from a start with parallel spins.", "Band gap (revPBE+D3): 3.93 eV, indirect, from a point near k = (0, 0.04, 0.48) to Γ. At their nearest, the two edges' k-points lie 0.22 Å⁻¹ apart. The least direct gap is 3.95 eV, at Γ. Here k is in the reciprocal axes of the conventional cell."]}, "run_times": {"this_calculation": ["revPBE+D3 single point, 2 runs (10 atoms): 4 s (108 k-points, spin-polarised) and 6 s (432 k-points) on 4 vCPUs (AMD EPYC).", "revPBE+D3 relaxation (10 atoms, 108 k-points, 7 steps): 6 s on 4 vCPUs (AMD EPYC).", "revPBE+D3 single point with band energies, 4 runs (10 atoms, 108 k-points): from 3 s (bands at 11 k-points) to 7 s (bands at 66 k-points) on 4 vCPUs (AMD EPYC), summing to 17 s.", "s-dftd3, D3 dispersion energies at several volumes (10 atoms): 1 s on 4 vCPUs (AMD EPYC).", "Together these used 2.3 vCPU-minutes."]}}